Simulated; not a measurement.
{"formula": "Rb3KRh2O6", "space_group": "C2/m", "property": "relaxed structure and formation energy", "method": {"name": "r²SCAN", "program": "dft", "known_error": "On oxides and halides in our tests, it missed measured formation enthalpies by 0.07 eV per atom and volumes by 1% on average. Its competing phases and elements may have used any of our builds. Put on one zero, their energies agreed within 0.13 meV per atom in nine of ten, but about one magnetic run in fifty ended in another state."}, "notes": ["A learned potential took the relaxation's first steps, and DFT finished it. No distortion of lower symmetry was looked for, except any that an order of spins or orbitals brings, so the crystal may be unstable against one.", "The hull is built from a list of measured and predicted phases of these elements, in the same method. Most of those were relaxed by a learned potential and then loosely by DFT, which in a few left the potential's cell as it was.", "In our tests the cohesive energies of 22 transition metals missed by 0.4 eV per atom on average, and a compound carries its elements' errors in proportion.", "A label such as Rb1 counts that element's sites, in the structure's order.", "The formation energy is relative to bcc Rb, bcc K, fcc Rh and O₂ molecules.", "Our list of phases has no other structure of this formula, so none was compared.", "The calculation leaves out spin–orbit coupling, which is strong on Rh, and can change or remove the moments, and with them the order and any gap.", "r²SCAN can choose the wrong magnetic order, or give one to a crystal that really has none."], "caution": "Some of these results are doubtful; see the notes after them.", "structure": {"cell": {"a": 11.031, "b": 6.581, "c": 7.401, "beta": 101.81}, "sites": [["Rb", "2a", 0, 0, 0], ["Rb", "4i", 0.3229, 0, 0.7352], ["K", "2c", 0, 0, 0.5], ["Rh", "4i", 0.3355, 0, 0.2584], ["O", "4i", 0.1937, 0, 0.3471], ["O", "8j", 0.1047, 0.2591, 0.7783]], "relaxed_in": "r²SCAN", "before_relaxation": {"source": "a calculated one from the Alexandria database", "space_group": "P-3m1", "cell": {"a": 6.615, "c": 7.716}, "sites": [["Rb", "1a", 0, 0, 0], ["Rb", "2d", "1/3", "2/3", 0.2629], ["K", "1b", 0, 0, 0.5], ["Rh", "2d", "1/3", "2/3", 0.741], ["O", "6i", 0.1757, 0.8243, 0.7387]]}}, "values": {"formation_energy_eV_per_atom": -1.174, "energy_above_hull_meV_per_atom": 88, "cohesive_energy_eV_per_atom": 3.76, "band_gap_eV": 0.66, "gap_is_direct": false, "least_direct_gap_eV": 0.69, "density_g_per_cm3": 3.77, "volume_Å3_per_atom": 21.91, "magnetic_order": "antiferromagnetic", "kind_of_order_is_decided_in_this_method": false, "net_moment_μB_per_formula_unit": 0.0, "dimensions_of_bonding": 3, "is_polar": false, "nearest_neighbours_Å": {"Rh–O": 1.76, "K–O": 2.61, "Rb–O": 2.78}, "neighbours": {"Rb1": "6 O (4 at 2.78 and 2 at 2.99 Å) [RbO₆ octahedron, angles 76 to 104°]", "Rb2": "7 O at 2.93 to 3.45 Å [2 more O at 3.87 Å]", "K": "6 O (2 at 2.61 and 4 at 2.74 Å) [KO₆ octahedron, angles 77 to 103°]", "Rh": "3 O (2 at 1.76 and 1 at 1.82 Å) [RhO₃ trigonal plane]", "O1": "1 Rh at 1.82 Å, 1 K at 2.61 Å and 4 Rb (1 at 2.93, 1 at 2.99 and 2 at 3.34 Å)", "O2": "1 Rh at 1.76 Å, 1 K at 2.74 Å and 3 Rb (1 at 2.78, 1 at 3.02 and 1 at 3.45 Å)"}, "shortest_distances_of_other_pairs_Å": {"Rb–Rh": 3.56, "Rb–K": 3.63, "K–Rh": 4.0}, "lowest_mixture_of_other_formulas": [{"formula": "Rb3Rh2O6", "space_group": "R-3", "share_of_atoms": 0.458, "formation_energy_eV_per_atom": -1.237, "structure_is_by_analogy": true}, {"formula": "Rb4RhO4", "space_group": "I4/m", "share_of_atoms": 0.281, "formation_energy_eV_per_atom": -1.27, "structure_is_from": "Alexandria"}, {"formula": "KRhO2", "space_group": "R-3m", "share_of_atoms": 0.167, "formation_energy_eV_per_atom": -1.278, "structure_is_by_analogy": true}, {"formula": "K4RhO4", "space_group": "C2/m", "share_of_atoms": 0.094, "formation_energy_eV_per_atom": -1.33, "structure_is_by_analogy": true}], "energy_above_that_mixture_meV_per_atom": 88}, "notes_on_the_results": {"notes": ["The lowest orders that were compared lie within 1 meV per magnetic atom of each other, so in this method the crystal would order only below about 10 K, if at all, unless other pairs of spins couple more strongly.", "The crystal's relaxation moved far from the starting structure.", "The crystal's relaxation began in space group P-3m1 with 12 atoms in the primitive cell, and didn't keep that symmetry.", "The magnetic order is undecided, since the lowest states are too close to rank with confidence.", "The gap depends on the order: in r²SCAN and on the same k-points, another state, with a net moment of 2.0 μB per formula unit, has a gap that is 0.10 eV narrower.", "The starting structure's symmetry leaves electrons in a partly filled degenerate level, so strains that split it were tried too, and led to this state.", "The band gap is indirect, from the zone-boundary point k = (1, 0, 0) to the zone-boundary point k = (0.5, 0.5, −0.5). The least direct gap lies at a point near k = (1, 0.28, 0). Here k is in the reciprocal axes of the conventional cell.", "Without a U, the gap in r²SCAN of a compound with moments on an open d shell can be several times too narrow."]}, "run_times": {"relaxation_and_ground_state": ["The learned potential PET-MAD, first guess at the structure, which DFT may not use (12 atoms): 12 s on 4 vCPUs (AMD EPYC).", "r²SCAN single point, 11 runs (12 atoms): from 6 s (100 k-points, light settings) to 32 s (4×4×4 k-mesh, spin-polarised, light settings) on 4 vCPUs, summing to 2.7 min.", "r²SCAN single point, 14 runs (spin-polarised): from 8 s (24 atoms, 24 k-points, light settings) to 32 s (24 atoms, 80 k-points) on 16 vCPUs (Intel Xeon), summing to 5.0 min.", "r²SCAN relaxation, 5 runs (spin-polarised): from 10 s (12 atoms, 72 k-points, 2 steps) to 2.8 min (12 atoms, 144 k-points, 16 steps) on 16 vCPUs (Intel Xeon), summing to 4.4 min.", "r²SCAN single point (12 atoms, 100 k-points, spin-polarised, light settings): 24 s on 4 vCPUs (AMD EPYC).", "r²SCAN single point with band energies, 2 runs (12 atoms, 180 k-points, spin-polarised): 22 s (bands at 44 k-points) and 55 s (bands at 169 k-points) on 16 vCPUs (Intel Xeon).", "Together these used 3.1 vCPU-hours."]}}